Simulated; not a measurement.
{"formula": "Rb2K2ZnP2", "space_group": "R-3m", "property": "spin–orbit splittings at the band edges", "method": {"name": "r²SCAN with spin–orbit coupling", "program": "dft", "known_error": "In our tests on 11 semiconductors with no atom heavier than tellurium, r²SCAN's split-off energies were typically 5% under the measured ones (in Carrier and Wei, arXiv:cond-mat/0403409), while its gaps are usually too narrow, and its spin splittings have had only one test against measurement (Sakano et al., arXiv:1205.3005)."}, "notes": ["The bands, and so the gap, were made self-consistent with spin–orbit coupling, with no atom moved.", "The crystal has an inversion, which with time reversal keeps every level twofold, so no band's spins are split.", "Coordinates of k are in the reciprocal axes of the conventional cell.", "The remaining notes are on the crystal's structure and ground state.", "The gap in r²SCAN+rVV10 is typically 20 to 30% too narrow, by our tests."], "structure": {"cell": {"a": 5.662, "c": 26.936}, "sites": [["Rb", "6c", 0, 0, 0.2078], ["K", "6c", 0, 0, 0.3811], ["Zn", "3a", 0, 0, 0], ["P", "6c", 0, 0, 0.0813]], "relaxed_in": "r²SCAN+rVV10", "starting_structure": "a calculated one, made by putting other elements into a structure from the Materials Project or the Crystallography Open Database and relaxing it with the learned potential PET-OMat"}, "values": {"r²SCAN_gap_without_the_coupling_eV": 1.2, "r²SCAN_gap_with_the_coupling_eV": 1.2, "valence_top_at": "zone-boundary point k = (0.5, 0, 0.5)", "conduction_bottom_at": "Γ", "valence_spin_splitting_meV": 0, "valence_spin_splitting_coefficient_α_eV_Å": 0, "conduction_spin_splitting_meV": 0, "conduction_spin_splitting_coefficient_α_eV_Å": 0}, "ground_state": {"method": "r²SCAN+rVV10", "program": "dft", "energy_above_hull_meV_per_atom": 1, "magnetic_order": "none"}, "notes_on_the_results": {"notes": ["Without the coupling, neither edge is a threefold level that lies clear of the other bands, so no split-off energy is given."]}, "run_times": {"this_property": ["r²SCAN single point, 2 runs (7 atoms): 5 s (32 k-points) and 9 s (196 k-points) on 4 vCPUs (AMD EPYC).", "r²SCAN single point with band energies, 2 runs (7 atoms, 32 k-points): 6 s (bands at 21 k-points) and 8 s (bands at 47 k-points) on 4 vCPUs (AMD EPYC).", "r²SCAN+SOC single point with band energies (7 atoms, 32 k-points, with a search for the band edges over many further k-points): 8 s on 16 vCPUs (Intel Xeon).", "Together these used 4.0 vCPU-minutes."]}}